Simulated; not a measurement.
{"subject": "Diffusion of one Os adatom on Mo(100)", "series": ["Adatoms on Mo(100), in which the adatom changes", "Os adatoms on metals' bcc (100) faces, in which the substrate's metal changes"], "substrate": "The cell has Mo₉₆ and one adatom, in 12.52 × 12.52 Å at 90°, and is 23.3 Å high. It was cut from the bcc crystal (a = 3.130 Å in PBEsol), and its lowest 32 atoms are held. The clean slab was relaxed in each semilocal method, also from one random shake, which found nothing lower by over 0.02 eV. The lowest site's slab was also relaxed without its adatom. That found nothing lower in PBEsol, r²SCAN+rVV10 and RPBE. No other reconstruction was tried, whatever the real face does.", "method": {"PBEsol": "Plane-wave PAW in the DFT code, with a cutoff of 420 eV (the middle of a smooth one), 3 × 3 k-points centred on Γ, Gaussian smearing of 0.15 eV extrapolated to zero, and a dipole correction. Sites and saddles were run without spin, unless a test of each found a lower magnetic state. Each site and saddle is converged to 0.03 eV/Å on DFT's own forces, and each saddle's DFT curvature along its path is negative or nearly zero, unless a doubt says otherwise. Forces had an SCF tolerance of 1e-6 eV an atom, which is looser than the default. Each energy had the default, and the program's search for lower electronic states. In a magnetic slab that search keeps the order of the slab's moments.", "r²SCAN+rVV10": "Converged in the same way at its own lattice constant (+0.4%), with a cutoff of 570 eV. PBEsol's points didn't give its barriers, so it had a search of its own, from those paths.", "RPBE": "Converged in the same way at its own lattice constant (+1.4%), with a cutoff of 420 eV. PBEsol's points didn't give its barriers, so it had a search of its own, from those paths.", "search": "The learned potential PET-MAD-S v1.6.0 and then PET-OMat-S v1.0.0, corrected to this case's 112 PBEsol points, proposed the structures. From 9 unlike places it found 2 sites and traced 8 paths between sites, and 4 exchanges with one surface atom, of which DFT followed the lowest if it came within about 0.6 eV of the hops. Every energy here is DFT's, but which sites a saddle joins, and the stability of each point in other directions, rest on that corrected potential.", "left_out": "The energies have no zero-point or thermal part, and no spin–orbit coupling. The cell is neutral, and the surface has no defects but those named."}, "known_errors": ["Against 87 measured barriers on flat faces, mostly of metals, r²SCAN+rVV10's median error is 26% (0.08 eV), more often too high than too low, which misses our mark of 20%. Between cases that share an adatom or a substrate and differ by over 0.1 eV, it has the right order in 169 of 186 pairs, with a mean error of 47% of the mean difference. The measurements have errors too, and those of different laboratories sometimes differ severalfold. On the 67 that all three have, the median errors are 25% in r²SCAN+rVV10, 26% in PBEsol and 19% in RPBE.", "Against 26 measured adsorption energies of metal atoms, nearly all on metals, r²SCAN+rVV10's median error is 26% (0.53 eV; always guessing the measured median gives 15%), and it binds too strongly in 21. That misses our mark of 10%.", "A harder search from other starts, begun on another potential, was made for 24 random cases of this sort. It changed none of 31 barriers by over 0.03 eV, and 2 more had a value in only one of the searches. Rearranged structures are only met by chance, and it met one over 0.1 eV below the usual search's lowest in 1 of those cases. In one its lowest site was 1.6 eV (20%) higher.", "In 15 random cases on flat metals, two more layers with a finer k-mesh and more vacuum changed barriers by a mean of 0.01 eV (2% of their mean size) and at most 0.03 eV, and adsorption energies by a mean of 0.04 eV (1% or less of their mean size) and at most 0.14 eV. In 1 case the larger cell gave no barrier. In one more the two cells' lowest sites were unlike structures, 2.8 eV apart.", "In 11 random cases on flat metals, a wider cell changed barriers by a mean of 0.01 eV (3% of their mean size) and at most 0.07 eV, and adsorption energies by a mean of 0.04 eV (1% of their mean size) and at most 0.11 eV. In one more the two cells' lowest sites were unlike structures, 1.1 eV apart."], "meanings": "An adsorption energy is from the clean slab and the free atom, and is negative where the atom binds. A barrier for hopping is the highest saddle on the lowest route that was found from the adatom's lowest site to a copy of it, less that site's energy. A structure counts as rearranged, and not as a site, if an atom of the slab has left its place, or if the adatom lies over 2 Å below where it would touch the slab from above (by covalent radii). In an exchange the adatom takes a surface atom's place, and that atom becomes the adatom. Its barrier also counts from the lowest site.", "doubts": ["Some of these results are doubtful; see the notes after them."], "energies_eV": {"barrier for hopping, in the easiest direction": {"PBEsol": 1.197, "r²SCAN+rVV10": 1.26, "RPBE": 1.261}, "barrier for exchange with a surface atom": {"PBEsol": 1.074, "r²SCAN+rVV10": 1.123, "RPBE": 1.119}, "adsorption energy": {"PBEsol": -8.868, "r²SCAN+rVV10": -7.822, "RPBE": -7.179}, "adsorption energy in the rearranged structure": {"PBEsol": -9.336}}, "agreement_between_methods": ["The barrier for hopping spans 0.064 eV among these 3 methods, or 5% of their mean size.", "The adsorption energy spans 1.689 eV among these 3 methods, or 21% of their mean size.", "Of the easiest hop and exchange, exchange is lower in PBEsol, r²SCAN+rVV10 and RPBE.", "They agree on the sign of each energy that more than one of them gives."], "rates_per_second": {"about": "At 25, 100, 250 and 400 °C, for crossing one copy of that saddle from the site that its barrier counts from, by transition-state theory with no tunnelling or recrossing. The prefactors haven't been checked against measurements, and an error of 0.1 eV in a barrier changes a rate 49-fold at 25 °C and 5.6-fold at 400 °C.", "hopping, in the easiest direction": {"prefactor": "6.2e12, 7.8e12, 1.1e13, 1.4e13 (assumed to be kT/h, so these rates may be tenfold off or more)", "PBEsol": "3.6e-8, 5.3e-4, 3.2e1, 1.5e4", "r²SCAN+rVV10": "3.1e-9, 7.5e-5, 7.9e0, 5.2e3", "RPBE": "3.0e-9, 7.2e-5, 7.8e0, 5.1e3", "fastest_over_slowest": "12, 7.3, 4.1, 3"}, "exchange with a surface atom": {"prefactor": "6.2e12, 7.8e12, 1.1e13, 1.4e13 (assumed to be kT/h, so these rates may be tenfold off or more)", "PBEsol": "4.4e-6, 2.4e-2, 4.9e2, 1.3e5", "r²SCAN+rVV10": "6.5e-7, 5.3e-3, 1.7e2, 5.5e4", "RPBE": "7.6e-7, 6.0e-3, 1.8e2, 5.9e4", "fastest_over_slowest": "6.7, 4.6, 3, 2.3"}}, "routes_in_PBEsol": {"barrier for hopping, in the easiest direction": "Routes of this height span the whole plane. On the corrected potential one of them has 2 moves, of 3.1 and 3.1 Å, and advances by (3.1, -3.1) Å.", "barrier for exchange with a surface atom": "On the corrected potential the Mo atom that is pushed out ends 4.4 Å from where the adatom was."}, "sites_and_saddles_in_PBEsol": {"lowest site": {"place": "0.2 Å from a fourfold hollow", "nearest_neighbours_A": "3 Mo at 2.52, 1 Mo at 2.53, 1 Mo at 2.74", "height_over_the_clean_slab's_outermost_atom_A": 1.26, "most_displaced_atom_of_the_slab": "Mo, by 0.29 Å", "adatom's_Bader_charge_e": -0.89, "adatom's_Hirshfeld_moment_muB": 0.0, "change_in_the_work_function_eV": 0.01, "atoms_around_the_adatom_A": "Os 0.00 0.00 0.00; Mo -1.56 1.55 -1.22; Mo 1.57 1.55 -1.22; Mo -1.54 -1.58 -1.22; Mo 1.56 -1.56 -1.23; Mo 0.00 0.00 -2.74; Mo 3.12 0.00 -2.67; Mo 0.00 -3.12 -2.67; Mo -0.01 3.13 -2.66; Mo -3.14 0.00 -2.66"}, "saddle of the hop": {"energy_over_the_lowest_site_eV": 1.197, "nearest_neighbours_A": "1 Mo at 2.37, 1 Mo at 2.43, 1 Mo at 2.52, 1 Mo at 2.69, 1 Mo at 2.81", "height_over_the_clean_slab's_outermost_atom_A": 0.68, "most_displaced_atom_of_the_slab": "Mo, by 1.25 Å, with its neighbours 1 Os at 2.37, 1 Mo at 2.48, 1 Mo at 2.54, 1 Mo at 2.56 Å", "adatom's_Bader_charge_e": -0.86, "adatom's_Hirshfeld_moment_muB": 0.0, "change_in_the_work_function_eV": 0.14, "adatom's_rough_share_of_the_motion_along_the_path": 0.41, "atoms_around_the_adatom_A": "Os 0.00 0.00 0.00; Mo 0.34 2.34 -0.23; Mo 0.27 -2.35 -0.54; Mo -1.24 -0.26 -2.18; Mo 1.79 -0.24 -1.98; Mo -2.43 1.27 -0.63; Mo -2.71 -1.69 -0.70; Mo 3.19 1.29 -0.66; Mo -1.26 2.93 -2.14; Mo 3.37 -1.73 -0.70; Mo 0.32 1.35 -3.69; Mo 1.90 2.94 -2.13; Mo 0.32 -1.83 -3.68"}, "saddle of the exchange": {"energy_over_the_lowest_site_eV": 1.074, "nearest_neighbours_A": "1 Mo at 2.38, 1 Mo at 2.48, 2 Mo at 2.57", "height_over_the_clean_slab's_outermost_atom_A": 0.61, "most_displaced_atom_of_the_slab": "Mo, by 1.06 Å, with its neighbours 1 Mo at 2.38, 1 Os at 2.48, 2 Mo at 2.64 Å", "adatom's_Bader_charge_e": -0.88, "adatom's_Hirshfeld_moment_muB": 0.0, "change_in_the_work_function_eV": 0.16, "adatom's_rough_share_of_the_motion_along_the_path": 0.47, "atoms_around_the_adatom_A": "Os 0.00 0.00 0.00; Mo -0.68 -0.67 -2.18; Mo 1.75 1.75 -0.09; Mo 1.09 -2.27 -0.53; Mo -2.27 1.10 -0.52; Mo -2.14 -2.13 -0.63; Mo 2.46 -0.53 -1.95; Mo -0.54 2.46 -1.96; Mo 0.97 0.97 -3.63"}, "end of the exchange": {"nearest_neighbours_A": "1 Mo at 2.52, 1 Mo at 2.60, 2 Mo at 2.62, 1 Mo at 2.70, 1 Mo at 2.97, 4 Mo at 2.98", "height_over_the_clean_slab's_outermost_atom_A": -0.05, "most_displaced_atom_of_the_slab": "Mo, by 2.40 Å, with its neighbours 2 Mo at 2.49, 1 Os at 2.52, 1 Mo at 2.59, 1 Mo at 2.90 Å", "place": "in the place of the atom that it pushed out", "adatom's_Bader_charge_e": -0.87, "adatom's_Hirshfeld_moment_muB": 0.0, "change_in_the_work_function_eV": -0.24, "atoms_around_the_adatom_A": "Os 0.00 0.00 0.00; Mo 1.46 1.46 1.45; Mo 1.52 1.52 -1.45; Mo 1.51 -1.66 -1.37; Mo -1.66 1.51 -1.37; Mo -1.64 -1.64 -1.38; Mo -0.06 -0.06 -2.97; Mo 2.97 0.03 0.08; Mo 0.03 2.97 0.08; Mo -0.10 -2.98 0.04; Mo -2.98 -0.10 0.04"}, "other site 1": {"energy_over_the_lowest_site_eV": 1.147, "nearest_neighbours_A": "1 Mo at 2.37, 1 Mo at 2.44, 2 Mo at 2.57", "height_over_the_clean_slab's_outermost_atom_A": 0.59, "most_displaced_atom_of_the_slab": "Mo, by 1.22 Å, with its neighbours 1 Os at 2.37, 1 Mo at 2.43, 1 Mo at 2.58, 1 Mo at 2.59 Å", "adatom's_Bader_charge_e": -0.84, "adatom's_Hirshfeld_moment_muB": 0.0, "change_in_the_work_function_eV": 0.13, "atoms_around_the_adatom_A": "Os 0.00 0.00 0.00; Mo 0.01 -2.37 0.01; Mo 0.01 2.39 -0.47; Mo -1.52 0.41 -2.02; Mo 1.54 0.42 -2.02; Mo -2.69 -1.15 -0.53; Mo 2.71 -1.15 -0.53; Mo -3.06 1.83 -0.61; Mo 3.07 1.84 -0.61; Mo -1.53 -2.78 -2.02; Mo 1.55 -2.78 -2.02; Mo 0.01 -1.18 -3.62; Mo 0.01 1.99 -3.60"}, "rearranged structure": {"energy_over_the_lowest_site_eV": -0.468, "nearest_neighbours_A": "1 Mo at 2.54, 2 Mo at 2.60, 1 Mo at 2.64, 1 Mo at 2.69, 1 Mo at 2.89, 2 Mo at 2.96, 1 Mo at 2.99", "height_over_the_clean_slab's_outermost_atom_A": -0.05, "most_displaced_atom_of_the_slab": "Mo, by 2.39 Å, with its neighbours 1 Mo at 2.48, 1 Mo at 2.49, 1 Os at 2.54, 1 Mo at 2.58, 1 Mo at 2.90 Å", "adatom's_Bader_charge_e": -0.87, "adatom's_Hirshfeld_moment_muB": 0.0, "change_in_the_work_function_eV": -0.23, "atoms_around_the_adatom_A": "Os 0.00 0.00 0.00; Mo -1.49 -1.45 1.45; Mo -1.55 -1.51 -1.45; Mo 1.62 -1.51 -1.37; Mo -1.54 1.67 -1.36; Mo 1.60 1.67 -1.38; Mo 2.89 0.14 0.07; Mo 0.03 0.07 -2.96; Mo -0.05 -2.96 0.09; Mo -2.99 -0.02 0.09; Mo 0.04 3.10 0.03"}}, "in_the_other_searches": {"r²SCAN+rVV10": {"lowest site": {"place": "0.2 Å from a fourfold hollow", "nearest_neighbours_A": "1 Mo at 2.53, 3 Mo at 2.54, 1 Mo at 2.87", "size_of_the_adatom's_moment_muB": 0.6}, "saddle of the easiest hop": {"nearest_neighbours_A": "1 Mo at 2.38, 1 Mo at 2.42, 1 Mo at 2.54, 1 Mo at 2.68", "size_of_the_adatom's_moment_muB": 0.04}}, "RPBE": {"lowest site": {"place": "0.2 Å from a fourfold hollow", "nearest_neighbours_A": "1 Mo at 2.56, 3 Mo at 2.57, 1 Mo at 2.89", "size_of_the_adatom's_moment_muB": 0.0}, "saddle of the easiest hop": {"nearest_neighbours_A": "1 Mo at 2.41, 1 Mo at 2.47, 1 Mo at 2.55, 1 Mo at 2.73, 1 Mo at 2.85", "size_of_the_adatom's_moment_muB": 0.0}}}, "clean_surface": {"work_function_eV": {"PBEsol": 4.1, "r²SCAN+rVV10": 4.1, "RPBE": 3.81}, "top_layer's_d_band_centre_from_the_Fermi_level_eV": {"PBEsol": {"Mo": -0.02}}, "largest_Hirshfeld_moment_of_an_atom_muB": {"PBEsol": 0.0, "r²SCAN+rVV10": 0.7, "RPBE": 0.0}}, "free_atom": {"moment_muB": {"PBEsol": 4.0, "r²SCAN+rVV10": 4.0, "RPBE": 4.0}}, "notes_on_the_results": {"doubts": ["The search in r²SCAN+rVV10 and RPBE ended with a site or path that DFT hadn't converged and that might change a barrier.", "r²SCAN+rVV10 converged on a lower saddle than the one given, which the search's last paths don't include, so it may have missed a lower route.", "r²SCAN+rVV10 converged on a lower minimum than the one given, which the search's last paths don't include, so it may have missed a lower site.", "RPBE converged on a lower saddle than the one given, which the search's last paths don't include, so it may have missed a lower route.", "RPBE converged on a lower minimum than the one given, which the search's last paths don't include, so it may have missed a lower site.", "The search met a structure in which the atom has gone beneath the surface, or displaced or reacted with its atoms, and which is 0.47 eV lower in PBEsol, 0.49 eV lower in r²SCAN+rVV10 and 0.40 eV lower in RPBE. So any barriers are those of a metastable adatom, and the barrier to that structure, which wasn't calculated, may be lower.", "At the end of the exchange an atom far from the adatom has moved by 0.4 Å, so its energy probably depends on the cell's size.", "The clean slab is magnetic in r²SCAN+rVV10 (up to 0.70 μB on an atom), but not in PBEsol and RPBE. That magnetism may be an error of the functional, which its values then carry."]}, "run_times": ["r²SCAN+rVV10 relaxation of a bulk metal in the DFT code (1 atoms): 9 s on 8 vCPUs (AMD EPYC).", "r²SCAN+rVV10 relaxation of a clean slab (96 atoms): 3,451 s on 16 vCPUs (AMD EPYC).", "PBEsol relaxation of a bulk metal in the DFT code (1 atoms): 7 s on 8 vCPUs (AMD EPYC).", "PBEsol relaxation of a clean slab, 2 runs (96 atoms): 278 to 531 s each on 16 vCPUs (AMD EPYC).", "search for sites and paths on the learned potential PET-MAD-S v1.6.0 (97 atoms): 238 s on 8 vCPUs (AMD EPYC).", "PBEsol single points that steer the search in the DFT code, 9 runs (97 atoms): 12 to 33 s each on one H100.", "search for sites and paths on the learned potential PET-OMat-S v1.0.0, corrected to the DFT points so far, 15 runs (97 atoms): 138 to 2,624 s each on 8 vCPUs (AMD EPYC, Intel Xeon).", "PBEsol points that settle a minimum, and its search for lower states, in the DFT code, 5 runs (97 atoms): 53 to 109 s each on one H100.", "PBEsol points that settle a saddle, and its search for lower states, in the DFT code, 12 runs (97 atoms): 31 to 156 s each on one H100.", "PBEsol single point of a clean slab, with the search for lower states, in the DFT code (96 atoms): 424 s on 16 vCPUs (AMD EPYC).", "PBEsol states of a free atom in the DFT code (1 atoms): 23 s on 8 vCPUs (AMD EPYC).", "PBEsol single points for the adatom's vibrations in the DFT code, 4 runs (97 atoms): 24 to 32 s each on one H100.", "r²SCAN+rVV10 single point of a clean slab, with the search for lower states, in the DFT code, 2 runs (96 atoms): 58 to 66 s each on one H100.", "r²SCAN+rVV10 states of a free atom in the DFT code (1 atoms): 363 s on 8 vCPUs (AMD EPYC).", "r²SCAN+rVV10 points that settle a minimum, and its search for lower states, in the DFT code, 14 runs (97 atoms): 119 to 377 s each on one H100.", "r²SCAN+rVV10 points that settle a saddle, and its search for lower states, in the DFT code, 43 runs (97 atoms): 149 to 779 s each on one H100.", "r²SCAN+rVV10 single points that steer the search in the DFT code, 23 runs (97 atoms): 59 to 269 s each on one H100.", "search for sites and paths on the learned potential PET-OMat-S v1.0.0, corrected to the DFT points so far, 46 runs (97 atoms): 418 to 3,437 s each on 16 vCPUs (AMD EPYC, Intel Xeon).", "RPBE relaxation of a bulk metal in the DFT code (1 atoms): 7 s on 8 vCPUs (AMD EPYC).", "RPBE relaxation of a clean slab, 2 runs (96 atoms): 254 to 824 s each on 16 vCPUs (AMD EPYC).", "RPBE single point of a clean slab, with the search for lower states, in the DFT code (96 atoms): 613 s on 16 vCPUs (AMD EPYC).", "RPBE states of a free atom in the DFT code (1 atoms): 55 s on 8 vCPUs (AMD EPYC).", "RPBE points that settle a minimum, and its search for lower states, in the DFT code, 11 runs (97 atoms): 54 to 124 s each on one H100.", "RPBE points that settle a saddle, and its search for lower states, in the DFT code, 35 runs (97 atoms): 35 to 111 s each on one H100.", "RPBE single points that steer the search in the DFT code, 13 runs (97 atoms): 10 to 35 s each on one H100.", "PBEsol relaxation of a clean slab (96 atoms): 22 s on one H100.", "PBEsol single point of a clean slab, with the search for lower states, in the DFT code (96 atoms): 34 s on one H100.", "r²SCAN+rVV10 relaxation of a clean slab (96 atoms): 43 s on one H100.", "RPBE relaxation of a clean slab (96 atoms): 14 s on one H100.", "RPBE single point of a clean slab, with the search for lower states, in the DFT code (96 atoms): 43 s on one H100."]}